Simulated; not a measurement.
{"film": "Rh", "face": "Rh(100)", "precursor": "[RhCl(CO)2]2", "co_reactants": ["H2O"], "about": "A calculated cycle of thermal atomic layer deposition (ALD), in growth on one face of the film itself, so it says nothing of nucleation on another material. Its values are calculated, and use a measurement only where they say so. The precursor and the process may never have been tried, and volatility wasn't calculated. * marks an adsorbed species, (g) a gas and (s) a solid. Formulas show which atoms are joined, and no multiple bonds.", "caveat": "In rev-vdW-DF2's tests of this slab with Cl, CO and an adatom, a finer k-mesh than the energies' moved an energy of adsorption by up to 0.01 eV (0.6%), a wider cell (where the site was the same) by 0.007 eV (0.4%), and more held layers by 0.02 eV (1.1%), where the percentages are of those energies' mean size.", "series": ["Thermal ALD on Rh(100) with H2O, in which the metal's precursor changes", "Thermal ALD on Rh(100) from [RhCl(CO)2]2, in which the co-reactant changes", "Thermal ALD from [RhCl(CO)2]2 and H2O, in which the film or its face changes"], "conditions": "[RhCl(CO)2]2 at 10 Pa for 2 s, then H2O at 100 Pa for 10 s, each followed by 5 s in vacuum. Single RhCl(CO)2 units are in equilibrium with larger molecules, which are taken to land as such units with no barrier.", "method": {"slab": "The slab was cut from the crystal at rev-vdW-DF2's lattice (a = 3.811 Å), and is 7.6 Å thick, with its lowest 60% of atoms held. In rev-vdW-DF2 its surface energy is 14% above that of the lowest face that was tried, (111).", "dft": "Plane-wave PAW DFT in our DFT code. Each adsorbed fragment and each step was calculated alone on a slab about 11 to 14 Å wide. Learned potentials proposed poses and paths, and rev-vdW-DF2 gave the structures and the adsorbates' harmonic vibrations. r²SCAN+rVV10, optB88-vdW and RPBE are single points on those. optB88-vdW is close kin to rev-vdW-DF2, so their agreement shows little. RPBE has no dispersion, and can leave a molecule unbound on those structures, which acts as a false barrier to its landing, so its kinetics means little for bulky precursors.", "network": "The steps were listed by rule: the loss of each ligand, the scissions of small fragments, chosen transfers of H and of ligands, and the ways to volatile products. A step outside that list may be faster. A metal complex or silane that any of our cycles doses is taken only in the pose in which it lands, even where a step makes it on the face. Some have a form that is lower by 0.2 to about 2 eV, so such a step can be far too slow. No step here joins C* to C2*, which can matter. ", "rates": "Harmonic transition-state theory, on the adsorbates' own modes less a saddle's lowest, with those under 50 cm⁻¹ raised to that, and ideal gases with their full entropy. There's no tunnelling, and equivalent paths count once. Diffusion and a molecule's landing in its adsorbed state are assumed to have no barrier. An atom joins or leaves a solid, with no barrier, as a bare adatom. On a flat face a lone one usually lies well above the solid, so the last ligand may leave more easily at a real step or island. A metal atom can also do so with one of the face's O, as at a kink, and in a further run with one halogen. Either can give etching, which may or may not be real. Where DFT's layers of a compound film's own elements, or of Al or Zn, gather into islands, atoms also pass straight between those and the solids, which can speed etching as well as growth, though a step's values are a lone adatom's. Other atoms first have to leave theirs.", "simulation": "Our own mean-field rate equations, with 15 sites a nm² and nothing fitted to measurements, ran from the clean face for up to 100 cycles. Residues can go on building up for thousands, so even a growth that isn't marked as still changing may later fall, or stop. By-products never return, one with a metal, Si or B but no C or H leaves no faster than its vapour pressure in that functional allows (where it isn't also a reactant, and the calculated solids and 100 Pa of O2 can make it up; RPBE's is often many powers of ten above the others', and can give false etching), and the face keeps its structure. In a cycle, residues stay on top and block the face, and a solid that their chemical potentials favour is only noted. The precursor was also run by itself, on the steps that all its cycles on this face share, and once more with its metal's carbides, nitrides, oxides and phosphides free to grow and one atomic layer of the film within reach. Any carbon of its own can also become graphite, with no barrier, in a third such run, and in no other. In those three its own O, and its N except on a nitride, are crowded as its other fragments are. No other solid has a surface of its own, so the model can miss the growth of an oxide that ends a real window. The cycles ended sooner only where they repeated exactly, or were very slow to integrate. Any others are marked as still changing if their deposit varied by over 5% plus 0.005 atoms a nm² in the last 30, unless they swing. A swing's mean can depend on the time steps. Bare foreign adatoms that are under 1e-20 a site name no solid, unless the face also holds islands of them, or bare carbon chains. A gas whose solids weren't calculated is assumed to have another halide's vapour pressure: RhCl3 takes RhI3's. In rev-vdW-DF2 at 300 °C, 37 pairs of one metal's like chlorides, bromides and iodides, of which at least one was under 100 Pa, differed by a mean 0.8 powers of ten (6% of the free energy of vaporisation), and Mo's and Rh's fluorides by up to 4.", "crowding": "A fragment's binding weakens as in DFT's layers of it, or of one with the same two or more atoms other than H, and steeply beyond the densest, which a small cell can make too sharp for a large ligand. Any other, and NH3, is raised by the layer's spreading pressure times its van der Waals footprint, and if it's volatile by at most its binding. Any attraction in DFT's layers is left out, unless single atoms gather into islands. A gas with a calculated vapour pressure counts as volatile above 1e-4 Pa, a sharp switch that can itself start or stop the growth. Only this cycle's own layers lend their curves, so another cycle on this face may crowd the same fragment differently. A molecule that may lie on top of the layer takes almost no room, so one that evaporates slowly can pile up past a layer. A metal complex's saddle is raised as its reactants are, and any other by the mean of its two sides. There are no hydrogen bonds between unlike species, so NH3 and H2O are hindered too much. In 5678 of our rev-vdW-DF2 calculations of a fragment or a saddle in a layer of another, made after this rule was chosen, the mean rise was 0.52 eV, and 0.80 eV by this rule, whose mean error was 0.50 eV (77% of the rises' mean size). 40% of those layers were of O, CO, Cl or F, and 75% on pure metals. A full layer can jam, since a step's products need their whole size in it, which can give a false lack of growth. Growth can be very sensitive to those sizes: making one residue 7% smaller cut one cycle's a hundredfold, and giving fragments that differ only in H their own sizes, in place of one, moved some onsets by over 200 K, in several functionals alike. The model also assumes that H crowds only H, that bare metal atoms crowd only each other, that a co-reactant's own O, N, halogen, Si, B, Al or Zn species crowd only each other (but for O beside a halide or oxide precursor), and that all the rest crowd each other. In DFT's layers those groups do crowd each other. The assumption stands in for a real layer's defects and for reactions on top of it, so the groups' amounts can add up to more than a real face holds. One further run has a single group."}, "checks_against_measurements": ["This model missed our pass mark against published processes (70% of each outcome right, and temperatures within 50 K, better than guessing their median and 75% in order). So did an earlier version, whose cases guided its changes. It ran at its own doses, on flat faces, and is fitted to no case, but wasn't built blind to any. Growth counted, self-limited or not, at any temperature that the paper tried, unless one foreign solid stayed favoured. The figures are rev-vdW-DF2's. Its new cases are too few for a pass. Of 6 processes that grew the metal, it grew it in 3, but all of those are just old cases with one more dose. In 6 that grew an oxide or a nitride, it grew no metal, but nothing else either. For 7 precursors, its temperatures of decomposition were a mean 219 K from the published ones (42% of the absolute temperature; +162 K with its sign), or 120 K (23%; +40 K) if their carbon can become graphite, against 85 K for guessing their median. Many of the published ones are only upper bounds, and one is disputed. On the old cases, which are no test of the changes, it grew the metal in 19 of the 24 that did (RPBE in 4, and rev-vdW-DF2 in 2 if every adsorbate crowds every other), and wrongly in 3 of the 11 that didn't. It was off by 78 K (16%; +58 K) in 18 lowest reported temperatures of growth, against 47 K for guessing, and by 267 K (50%; +255 K) in 8 of decomposition, or 126 K (24%; +37 K) with graphite, against 86 K. Temperatures outside 50 to 650 °C count as those ends, and without graphite 9 of the 15 precursors didn't decompose below 650 °C. Most of the processes that grew the metal burn the ligands of Ru, Rh or Ir, and none confirms the model's growth from a chloride, or of a silicide or an aluminide.", "The model also missed our pass mark on published processes for Co, Cu, Ni, Pt, W and four nitrides, with no silicide or aluminide among them. They were listed beforehand, but the model was then changed after runs on closely related cycles, and a few weren't calculated. In rev-vdW-DF2 it grew the metal in 13 of 15 that did (7 if every adsorbate crowds every other, and 4 in RPBE), though two of those were only a Cu precursor's own decomposition. The count stayed at 13 until more of nitrogen's steps were added, which made it 14, but that came after these results had been seen, so the gain is no test. It grew the metal in just 2 of 12 more that had been set aside as poorer tests. It grew a conducting nitride in 2 of 10 that did, and only from 450 °C. Of 28 that gave an oxide, another nitride or nothing, it wrongly grew the conductor in 11 (4 with that crowding), and nothing in 14. With O₂ or O₃ as the only co-reactant, all 12 processes of Co, Cu, Ni and W really gave oxides, but it gave the metal in 7. It was off by a mean 122 K (23% of the absolute temperature; +89 K with its sign) in 11 lowest reported temperatures of growth, most of all on the nitrides, against 79 K for guessing their median. In 11 temperatures of decomposition, many only bounds and none on Cu or Ni, it was off by 264 K (51%; +264 K), or 135 K (26%; +84 K) with graphite, against 66 K. Those figures count as 650 °C the 2 that didn't grow below that, and the 7 that didn't decompose (1 with graphite).", "Against the tabulated enthalpies of 26 whole reactions of 12 precursors (halides, carbonyls and RuO₄), for each molecule of precursor, the mean absolute error was 1.57 eV (47% of the mean size) in rev-vdW-DF2, 1.59 (47%) in r²SCAN+rVV10, 1.94 (57%) in optB88-vdW and 1.76 (52%) in RPBE. Every one was too far uphill in every method, so the methods' spread doesn't show this error. VASP repeated three of them in all but RPBE, and was a further 0.05 to 0.36 eV uphill (2% to 13% of the error). In rev-vdW-DF2, 93 differences between them of over 0.3 eV (5.1 on average) were 15% off, and 95% had the right sign. So rev-vdW-DF2 missed our pass mark (0.5 eV and 15%). For 3 that burn two precursors' ligands, the mean absolute error was 5.53 eV (8.9% of the mean size) in rev-vdW-DF2, 4.46 (7.1%) in r²SCAN+rVV10, 5.67 (9.1%) in optB88-vdW and 4.88 (7.8%) in RPBE. So rev-vdW-DF2 missed our pass mark (the same).", "Against 15 barriers of small molecules on Ru, Rh, Ir and NiAl, derived from measurements (three are those of functionals that match molecular beams, one of them RPBE), the mean absolute error was 0.41 eV (46% of the mean size) in rev-vdW-DF2, 0.50 (55%) in r²SCAN+rVV10, 0.35 (39%) in optB88-vdW and 0.16 (18%) in RPBE. On average rev-vdW-DF2 put the 7 from the gas 0.56 eV (77%) too low, the 5 splittings on the surface 0.29 eV (31%) too low and the 3 recombinations 0.28 eV (22%) too high. In rev-vdW-DF2, 29 differences between them of over 0.2 eV (0.87 on average) were 58% off, and 86% had the right sign. So rev-vdW-DF2 missed our pass mark (0.2 eV and 25%, with differences under 50% off and 85% right in sign). RPBE met it. Trends between faces are barely tested. No measured case had a halogen, a precursor or a large ligand, or was on Mo or a silicide.", "Against 9 binding energies of H, O and small molecules on Ru, Rh and Ir, derived from measurements, the mean absolute error was 0.33 eV (29% of the mean size) in rev-vdW-DF2, 0.49 (43%) in r²SCAN+rVV10, 0.33 (29%) in optB88-vdW and 0.29 (25%) in RPBE. In rev-vdW-DF2, all of them were too strong. RPBE's error is mostly that of NH₃ and two alkanes, which it binds too weakly or not at all. In rev-vdW-DF2, 7 differences between them of over 0.2 eV (0.61 on average) were 25% off, and 100% had the right sign. So rev-vdW-DF2 missed our pass mark (0.2 eV and 25%, with differences under 50% off and 85% right in sign). Trends between faces are barely tested. No measured case had a halogen, a precursor or a large ligand, or was on Mo or a compound."], "this_network": {"fragments": 44, "steps": {"with a saddle": 63, "with no saddle on their lowest proposed path": 3, "with an estimated top": 2, "dropped, since a fragment of theirs falls apart by itself": 2}, "layers": 11}, "how_steps_are_given": "Each functional's list is the reaction energy and the barrier (electronic, in eV), and log10 of the rate constant per second at 200, 300 and 400 °C. All are for the bare face, and count from reactants that lie apart, so crowding changes them. A rate is the constant times each reactant's coverage, and a landing's is for one site at its dose's pressure. The bonds and the prefactor are rev-vdW-DF2's, and the prefactor goes with the electronic barrier at 300 °C. The lists of fastest steps rank only scissions, chosen transfers and desorption, and not additions or most other reverse steps, which may be faster.", "cycle": {"simulation": "rev-vdW-DF2's at 200 °C", "outcome": "self-limited growth", "its last cycle's balance for each Rh atom, to two figures, without traces but with side reactions, which an endless supply of gas can make huge": "0.46 [RhCl(CO)2]2(g) + 0.074 RhCl(CO)2(g) + 0.56 H2O(g) → Rh(s) + 0.56 CO2(g) + 1.4 CO(g) + 0.078 H2(g) + 0.96 HCl(g)", "route": "One closed route along that cycle's net flows, for one unit of Rh. Others run beside it, so its net reaction needn't be the balance.", "net": {"reaction": "1/2 [RhCl(CO)2]2(g) + 1/2 H2O(g) → Rh(s) + 1/2 CO2(g) + 3/2 CO(g) + HCl(g)", "electronic energy, and free energy at 200, 300 and 400 °C with each gas at 1 bar, in eV": {"rev-vdW-DF2": [1.28, -0.15, -0.41, -0.67], "r²SCAN+rVV10": [1.44, 0.01, -0.25, -0.51], "optB88-vdW": [1.31, -0.12, -0.38, -0.64], "RPBE": [1.35, -0.07, -0.33, -0.59]}, "agreement": "The functionals agree on the sign at 300 °C, where they differ by up to 0.16 eV, or 47% of its mean size.", "by_other_methods": {"about": "Enthalpy at 298 K, partly from measurement. The gases and the solid's free atoms are in each method, in Gaussians, with rev-vdW-DF2's vibrations. The atoms condense by their elements' measured enthalpies of sublimation (CRC Handbook, 2000), and a compound forms from its elements in rev-vdW-DF2. It has no spin–orbit coupling, whose lowering of a heavy atom would put deposition further downhill. No rate or simulation uses it. Against the tabulated enthalpies of 12 reductions of gaseous halides and oxides by H₂, the mean absolute error was 0.46 eV (20% of the mean size) in ωB97M-V, 0.55 (23%) in ωB97M(2) and 0.35 (15%) in CCSD(T). So ωB97M-V missed our pass mark (0.5 eV and 15%). On the 26 reactions by which the slabs' methods were checked, the mean absolute error was 0.72 eV (21% of the mean size) in ωB97M-V, 0.85 (25%) in ωB97M(2) and 0.32 (9.4%) in CCSD(T). On the 3 that burn ligands, the mean absolute error was 1.68 eV (2.7% of the mean size) in ωB97M-V, 1.68 (2.7%) in ωB97M(2) and 0.32 (2.1%) in CCSD(T) (on the 1 that gave a value). No scored case had Rh or Ir.", "enthalpy_at_25_°C_eV": {"ωB97M-V": 0.36, "ωB97M(2)": 0.93}}}, "doses": [{"dose": "[RhCl(CO)2]2", "sum": "1/2 [RhCl(CO)2]2(g) + 1/2 O* → Rh(s) + 1/2 CO2(g) + 3/2 CO(g) + Cl*", "steps": [{"step": "[RhCl(CO)2]2(g) → 2 RhCl(CO)2*", "times": "1/2", "rev-vdW-DF2": [-5.65, 0.0, 3.6, 3.6, 3.5], "r²SCAN+rVV10": [-6.49, 0.0, 3.6, 3.6, 3.5], "optB88-vdW": [-5.53, 0.0, 3.6, 3.6, 3.5], "RPBE": [-3.07, 0.0, 3.6, 3.5, 2.6]}, {"step": "RhCl(CO)2* → RhCl(CO)* + CO*", "rev-vdW-DF2": [-0.35, 0.05, 12.2, 12.3, 12.4], "r²SCAN+rVV10": [-0.36, 0.04, 12.4, 12.5, 12.5], "optB88-vdW": [-0.35, 0.04, 12.3, 12.4, 12.5], "RPBE": [-0.4, 0.04, 12.4, 12.4, 12.5], "bonds_at_the_saddle": "Rh–C 2.43 Å", "log10_prefactor": 12.8}, {"step": "RhCl(CO)* → RhCl* + CO*", "rev-vdW-DF2": [0.1, 0.39, 8.8, 9.5, 10.0], "r²SCAN+rVV10": [0.17, 0.36, 9.1, 9.8, 10.3], "optB88-vdW": [0.09, 0.39, 8.8, 9.5, 10.1], "RPBE": [-0.09, 0.41, 8.5, 9.3, 9.8], "bonds_at_the_saddle": "Rh–C 2.72 Å", "log10_prefactor": 12.9}, {"step": "RhCl* → Rh* + Cl*", "rev-vdW-DF2": [-0.23, 0.17, 10.5, 10.8, 11.0], "r²SCAN+rVV10": [-0.38, 0.08, 11.5, 11.7, 11.7], "optB88-vdW": [-0.2, 0.17, 10.5, 10.8, 11.0], "RPBE": [0.12, 0.41, 8.0, 8.7, 9.3], "bonds_at_the_saddle": "Rh–Cl 2.54 Å", "log10_prefactor": 12.3}, {"step": "CO* + O* → CO2*", "times": "1/2", "rev-vdW-DF2": [0.68, 0.94, 2.1, 3.9, 5.1], "r²SCAN+rVV10": [0.67, 1.07, 0.8, 2.8, 4.1], "optB88-vdW": [0.71, 0.95, 2.0, 3.8, 5.0], "RPBE": [0.76, 0.96, 2.0, 3.7, 5.0], "bonds_at_the_saddle": "O–C 1.75 Å", "log10_prefactor": 12.1}, {"step": "CO2* → CO2(g)", "times": "1/2", "rev-vdW-DF2": [0.43, 0.43, 11.8, 12.6, 13.1], "r²SCAN+rVV10": [0.75, 0.75, 8.4, 9.8, 10.7], "optB88-vdW": [0.4, 0.4, 12.2, 12.9, 13.1], "RPBE": [-0.47, 0.0, 13.0, 13.1, 13.1], "log10_prefactor": 16.4}, {"step": "CO* → CO(g)", "times": "3/2", "rev-vdW-DF2": [2.12, 2.12, -6.1, -2.3, 0.3], "r²SCAN+rVV10": [2.33, 2.33, -8.4, -4.2, -1.3], "optB88-vdW": [2.06, 2.06, -5.5, -1.8, 0.7], "RPBE": [1.66, 1.66, -1.3, 1.7, 3.7], "log10_prefactor": 16.3}, {"step": "Rh* → Rh(s)", "reaction_energy_eV": {"rev-vdW-DF2": -0.83, "r²SCAN+rVV10": -0.84, "optB88-vdW": -0.76, "RPBE": -0.67}}]}, {"dose": "H2O", "sum": "1/2 H2O(g) + Cl* → HCl(g) + 1/2 O*", "steps": [{"step": "H2O(g) → H2O*", "times": "1/2", "rev-vdW-DF2": [-0.52, 0.0, 5.3, 5.2, 5.2], "r²SCAN+rVV10": [-0.65, 0.0, 5.3, 5.2, 5.2], "optB88-vdW": [-0.53, 0.0, 5.3, 5.2, 5.2], "RPBE": [-0.12, 0.0, 4.3, 4.3, 4.4]}, {"step": "H2O* + O* → 2 OH*", "times": "1/2", "rev-vdW-DF2": [-0.34, 0.0, 11.4, 11.2, 11.1], "r²SCAN+rVV10": [-0.41, 0.0, 11.3, 11.2, 11.0], "optB88-vdW": [-0.37, 0.0, 11.6, 11.4, 11.2], "RPBE": [-0.29, 0.0, 10.9, 10.8, 10.7], "bonds_at_the_saddle": "O–H 1.03 Å, H–O 1.56 Å", "log10_prefactor": 11.2}, {"step": "OH* → H* + O*", "rev-vdW-DF2": [0.03, 0.86, 5.6, 6.9, 7.8], "r²SCAN+rVV10": [-0.03, 0.95, 4.7, 6.1, 7.2], "optB88-vdW": [0.06, 0.92, 5.0, 6.4, 7.4], "RPBE": [0.17, 0.95, 4.6, 6.1, 7.1], "bonds_at_the_saddle": "O–H 1.44 Å", "log10_prefactor": 14.5}, {"step": "Cl* + H* → HCl(g)", "note": "No minimum was found for HCl*, whose pieces stand for it.", "rev-vdW-DF2": [2.08, 2.08, -6.7, -2.9, -0.2], "r²SCAN+rVV10": [2.45, 2.45, -10.7, -6.2, -3.0], "optB88-vdW": [2.03, 2.03, -6.2, -2.5, 0.1], "RPBE": [1.33, 1.33, 1.3, 3.7, 5.4], "log10_prefactor": 15.4}]}]}, "competing_reactions": {"fastest_steps_of_each_reactant_and_ligand": {"RhCl(CO)2*": [{"step": "RhCl(CO)2* → RhCl(CO)* + CO*", "values": "as above"}, {"step": "RhCl(CO)2* → Rh(CO)2* + Cl*", "rev-vdW-DF2": [-0.5, 0.09, 11.5, 11.6, 11.7], "r²SCAN+rVV10": [-0.59, 0.06, 11.8, 11.9, 12.0], "optB88-vdW": [-0.47, 0.1, 11.4, 11.5, 11.7], "RPBE": [-0.42, 0.14, 10.9, 11.2, 11.3], "bonds_at_the_saddle": "Rh–Cl 3.14 Å", "log10_prefactor": 12.4}, {"step": "RhCl(CO)2* + H* → Rh(CO)2* + Cl* + H*", "note": "Its top isn't a converged saddle, but is held where a learned potential's was. No minimum was found for HCl*, whose pieces stand for it.", "rev-vdW-DF2": [-0.5, -2.2, 0.7, 2.8], "r²SCAN+rVV10": [-0.59, 1.68, -4.0, -0.8, 1.5], "optB88-vdW": [-0.47, 1.48, -1.9, 1.0, 3.0], "RPBE": [-0.42, 1.41, -1.0, 1.7, 3.6], "log10_prefactor": 14.0}, {"step": "RhCl(CO)2* → RhCl(CO)2(g)", "rev-vdW-DF2": [4.02, 4.02, -24.6, -17.2, -12.1], "r²SCAN+rVV10": [4.56, 4.56, -30.3, -22.0, -16.1], "optB88-vdW": [3.98, 3.98, -24.1, -16.9, -11.8], "RPBE": [2.44, 2.44, -7.8, -3.4, -0.3], "log10_prefactor": 18.1}], "H2O*": [{"step": "H2O* + O* → 2 OH*", "values": "as above"}, {"step": "H2O* → H2O(g)", "rev-vdW-DF2": [0.52, 0.52, 9.7, 10.5, 11.0], "r²SCAN+rVV10": [0.65, 0.65, 8.3, 9.3, 10.0], "optB88-vdW": [0.53, 0.53, 9.6, 10.4, 10.9], "RPBE": [0.12, 0.12, 13.0, 13.1, 13.1], "log10_prefactor": 15.0}, {"step": "H2O* → OH* + H*", "rev-vdW-DF2": [-0.31, 0.62, 7.2, 7.9, 8.5], "r²SCAN+rVV10": [-0.44, 0.6, 7.4, 8.2, 8.7], "optB88-vdW": [-0.31, 0.66, 6.7, 7.6, 8.2], "RPBE": [-0.12, 0.86, 4.6, 5.8, 6.7], "bonds_at_the_saddle": "O–H 1.33 Å", "log10_prefactor": 13.4}], "CO*": [{"step": "CO* → CO(g)", "values": "as above"}, {"step": "CO* → C* + O*", "rev-vdW-DF2": [0.24, 2.0, -8.6, -5.0, -2.5], "r²SCAN+rVV10": [0.05, 2.01, -8.7, -5.1, -2.5], "optB88-vdW": [0.37, 2.13, -10.0, -6.1, -3.4], "RPBE": [0.64, 2.31, -11.9, -7.7, -4.8], "bonds_at_the_saddle": "C–O 1.87 Å", "log10_prefactor": 12.6}]}, "the_precursor_alone": {"about": "One dose and purge of the precursor on the clean face at 400 °C, in rev-vdW-DF2's simulation.", "gases_given_off_less_taken_up_per_nm2": {"CO(g)": 5100, "RhCl(CO)2(g)": -2600, "Cl2(g)": 1300, "[RhCl(CO)2]2(g)": -4.0, "Cl(g)": 0.021}, "left_on_each_nm2": {"Cl*": 6.9}, "doubt": "For its gases to leave at 400 °C, the model's crowding has to weaken their binding: Cl2's by at least 2.6 eV. On a real face they may stay, or react in another way.", "one_of_its_routes": "RhCl(CO)2(g) → Rh(s) + 1/2 Cl2(g) + 2 CO(g)", "steps": [{"step": "RhCl(CO)2(g) → RhCl(CO)2*", "rev-vdW-DF2": [-4.02, 0.0, -1.6, 0.5, 2.0], "r²SCAN+rVV10": [-4.56, 0.0, -2.8, -0.5, 1.1], "optB88-vdW": [-3.98, 0.0, -1.8, 0.4, 1.8], "RPBE": [-2.44, 0.0, 1.5, 3.0, 3.6]}, {"step": "RhCl(CO)2* → RhCl(CO)* + CO*", "values": "as above"}, {"step": "RhCl(CO)* → RhCl* + CO*", "values": "as above"}, {"step": "RhCl* → Rh* + Cl*", "values": "as above"}, {"step": "CO* → CO(g)", "times": "2", "values": "as above"}, {"step": "2 Cl* → Cl2(g)", "times": "1/2", "note": "No minimum was found for Cl2*, whose pieces stand for it.", "rev-vdW-DF2": [4.83, 4.83, -35.2, -26.4, -20.2], "r²SCAN+rVV10": [5.54, 5.54, -42.8, -32.6, -25.5], "optB88-vdW": [4.77, 4.77, -34.6, -25.9, -19.8], "RPBE": [3.73, 3.73, -23.5, -16.7, -12.0], "log10_prefactor": 16.1}, {"step": "Rh* → Rh(s)", "values": "as above"}]}, "by_thermodynamics": {"about": "Each reactant's most favourable overall reaction by itself or with the film, whatever its rate, among the calculated solids and this network's gases, by rev-vdW-DF2's free energy at 300 °C.", "[RhCl(CO)2]2": {"reaction": "[RhCl(CO)2]2(g) → 2 Rh(s) + 2 C(s) + 2 CO2(g) + Cl2(g)", "electronic energy, and free energy at 200, 300 and 400 °C with each gas at 1 bar, in eV": {"rev-vdW-DF2": [-0.03, -0.9, -1.07, -1.24], "r²SCAN+rVV10": [0.23, -0.64, -0.81, -0.98], "optB88-vdW": [0.19, -0.68, -0.85, -1.02], "RPBE": [0.94, 0.07, -0.1, -0.27]}, "agreement": "The functionals agree on the sign at 300 °C, where they differ by up to 0.97 eV, or 137% of its mean size."}, "H2O": "none"}, "decomposition_in_the_gas": {"method": "Single points in Gaussian bases in our DFT code, on PBE0-D3(BJ) structures, for the single steps that a search with the learned potential OrbMol-v2 found likeliest. Saddles have transition-state theory's rates, and bonds that break without one a ceiling, from rejoining at every collision. The rates are for 10 Pa of the vapour in 100 Pa of N2, and are forward ones alone, so less is lost where the products rejoin. Surfaces, chains and routes of several steps aren't counted, and can be far faster. Against 5 measured rates of silanes' and aluminium alkyls' eliminations at high pressure, the rates were off by a mean factor of 18.1 in ωB97M-V, 19.8 in PBE0-D3(BJ) and 86.0 in r²SCAN-D4. As free-energy barriers, in ωB97M-V, 8 differences between them of over 0.2 eV (0.68 on average) were 29% off, and 100% had the right sign. So ωB97M-V missed our pass mark (tenfold, with differences under 50% off and 85% right in sign). No transition metal's rate was checked, nor the slowing at low pressure. These rates aren't in the simulation.", "[RhCl(CO)2]2": {"fastest_at_400_°C": "Rh2Cl2(CO)4 → Rh2Cl2(CO)3 + CO", "log10 of a ceiling on the calculated channels' forward rate per second at 200, 300 and 400 °C": {"ωB97M-V": [-3.2, 0.6, 3.3], "PBE0-D3(BJ)": [-6.4, -2.0, 1.1], "r²SCAN-D4": [-8.6, -3.8, -0.5], "ωB97M(2)": [-6.1, -1.8, 1.2]}, "notes_on_the_results": {"doubts": ["The splitting of Rh2Cl2(CO)4 isn't counted as decomposition. In ωB97M-V, under 0.1% of the formula units in 10 Pa are single RhCl(CO)2 at 100 °C, and 0.156% at 400 °C. The total lacks their reactions with each other, and the oligomers' own channels, but for a neutral ligand's loss."]}}, "H2O": {"fastest_at_400_°C": "H2O → OH + H", "log10 of a ceiling on the calculated channels' forward rate per second at 200, 300 and 400 °C": {"ωB97M-V": [-45.4, -36.0, -29.4], "PBE0-D3(BJ)": [-44.1, -35.0, -28.5], "r²SCAN-D4": [-44.1, -34.9, -28.5], "ωB97M(2)": [-45.7, -36.3, -29.6], "CCSD(T)": [-45.7, -36.3, -29.6]}}}}, "simulated_growth": {"about": "Simulated every 25 °C. Growth is the metal's atoms a nm² in the last cycle, and counts from 0.15. It's unlimited, as in chemical vapour deposition, if it's over 30 or if a dose of the precursor by itself still deposits over a quarter as much after 200 to 1,900 s of it, on the shared steps, which lack any traps or routes that this cycle's add. That deposit may then still be changing, by tenfold or more. What one reactant deposits otherwise is named at about that share, and etching is a net loss of the metal. Such rates assume an endless supply of gas. Self-limited growth needn't be saturated, since the cycle may clear the residues that stop a reactant by itself. A window is where growth is self-limited, the metal's share of the deposit is within 9 at.% of the film's, the precursor doesn't go on depositing with its residues, and no foreign solid is named. One is named only if it's favoured at the end of every dose (in unlimited growth, of the precursor's), among the elements and the incomplete set of compounds, nearly all binary, that were calculated. The face also has to hold over one atom a nm² of each of its foreign elements, even if only in whole ligands, so a solid may be favoured within a window too. Of several, the one that gains most for each of its atoms is named, though another may be more stable. All four functionals put every checked deposition from a halide, a carbonyl or RuO4 too far uphill, by about half of its enthalpy's mean size, so a lack of growth, or etching, may be false even where they agree.", "doubt": "The precursor's carbon has no sink in the model's main runs, so any that stays shuts the face, and limits the growth by assumption. A lack of deposition by the precursor alone, or a window's upper end, is therefore no sign that it's stable. In the other limit, if its carbon can also become graphite with no barrier, which may be too easy, the precursor alone first goes on depositing at 200 °C in rev-vdW-DF2. Only bare C atoms and chains become graphite, so any other fragments can jam the face, and delay that by over 100 K. RhCl3 (which is assumed to be as volatile as RhI3) leaves as fast as its vapour pressure in the model allows at 475 to 575 °C in rev-vdW-DF2; 550 to 650 °C in r²SCAN+rVV10; 525 to 650 °C in optB88-vdW. That rate is an upper bound, and the pressure can be several powers of ten off, so any etching, onset or end of growth there is unsure. Near or below the simulated amounts of O*, DFT's layers rebuild the face or react, so their saturation is unsure, and a real face may go on reacting. Whether rev-vdW-DF2 has a window rests on which adsorbates are assumed to crowd each other.", "rev-vdW-DF2": {"°C": [100, 150, 200, 250, 300, 350, 400], "Rh in a cycle": [0, 0.29, 7.2, 17, 85, 530, 2600], "Rh from the precursor alone, with no sink for its carbon": [0, 0.011, 0.39, 7.4, 78, 530, 2600], "Rh from the precursor alone, if its residues can form solids, and its carbon graphite, with no barrier": [0, 0.011, 0.39, 7.4, 78, 530, 2600], "still_changing_in_the_last_cycle": "50 °C", "earlier_cycles_that_did_grow_where_the_last_doesn't,_if_ten_or_more": {"75 °C": 12}, "C left in broken ligands by its first dose": [0, 0, 0, 0, 0, 0, 0], "at_125_°C_where_the_cycles_give_no_growth": {"left_on_each_nm2": {"Cl*": 10}, "most_limiting_step": "OH* → H* + O*, in the dose and purge of H2O. Its barrier on the bare face is 0.86 eV. Made ten times faster both ways, it raises the growth a few cycles later from 0.0076 to 3.9, the most of 10 tried that pile up no residue. Over the last 20 of 200 more cycles the mean growth is 3.9 with that haste, and 0.0076 without."}}, "r²SCAN+rVV10": {"outcomes": {"50 to 125 °C": "no growth of Rh", "150 to 300 °C": "self-limited growth", "325 to 650 °C": "unlimited growth"}, "°C": [100, 150, 200, 250, 300, 350, 400], "Rh in a cycle": [0, 0.21, 6.3, 8.2, 12, 25, 130], "Rh from the precursor alone, with no sink for its carbon": [0, 0, 0, 0.075, 1.3, 15, 120], "Rh from the precursor alone, if its residues can form solids, and its carbon graphite, with no barrier": [0, 0, 0, 0.075, 1.3, 15, 120], "still_changing_in_the_last_cycle": "75 °C", "earlier_cycles_that_did_grow_where_the_last_doesn't,_if_ten_or_more": {"100 °C": 14}, "C left in broken ligands by its first dose": [0, 0, 0, 0, 0, 0, 0], "at_125_°C_where_the_cycles_give_no_growth": {"left_on_each_nm2": {"Cl*": 10}, "most_limiting_step": "H2O* → OH* + H*, in the dose and purge of H2O. Its barrier on the bare face is 0.60 eV. Made ten times faster both ways, it raises the growth a few cycles later from 0.0048 to 0.053, the most of 9 tried that pile up no residue. Over the last 20 of 200 more cycles the mean growth is 0.054 with that haste, and 0.0048 without."}}, "optB88-vdW": {"outcomes": {"50 to 150 °C": "no growth of Rh", "175 to 225 °C": "self-limited growth", "250 to 650 °C": "unlimited growth"}, "°C": [100, 150, 200, 250, 300, 350, 400], "Rh in a cycle": [0, 0.04, 4.5, 14, 70, 400, 1900], "Rh from the precursor alone, with no sink for its carbon": [0, 0.011, 0.4, 6.8, 63, 400, 1900], "Rh from the precursor alone, if its residues can form solids, and its carbon graphite, with no barrier": [0, 0.011, 0.4, 6.8, 63, 400, 1900], "earlier_cycles_that_did_grow_where_the_last_doesn't,_if_ten_or_more": {"50 °C": 16}, "C left in broken ligands by its first dose": [0, 0, 0, 0, 0, 0, 0], "at_150_°C_where_the_cycles_give_no_growth": {"left_on_each_nm2": {"Cl*": 8.2}, "most_limiting_step": "OH* → H* + O*, in the dose and purge of H2O. Its barrier on the bare face is 0.92 eV. Made ten times faster both ways, it raises the growth a few cycles later from 0.04 to 2.4, the most of 8 tried that pile up no residue. Over the last 20 of 200 more cycles the mean growth is 2.4 with that haste, and 0.04 without."}}, "RPBE": {"outcomes": {"50 to 150 °C": "no growth of Rh", "175 to 650 °C": "unlimited growth"}, "°C": [100, 150, 200, 250, 300, 350, 400], "Rh in a cycle": [0, 0.099, 2.5, 36, 320, 1800, 6300], "Rh from the precursor alone, with no sink for its carbon": [0, 0.097, 2.5, 36, 320, 1800, 6300], "Rh from the precursor alone, if its residues can form solids, and its carbon graphite, with no barrier": [0, 0.097, 2.5, 36, 320, 1800, 6300], "C left in broken ligands by its first dose": [0, 0, 0, 0, 0, 0, 0], "at_150_°C_where_the_cycles_give_no_growth": {"left_on_each_nm2": {"Cl*": 6.9}, "most_limiting_step": "2 Cl* → Cl2(g), in the dose and purge of [RhCl(CO)2]2. Its barrier on the bare face is 3.73 eV. Made ten times faster both ways, it raises the growth a few cycles later from 0.099 to 0.31, the most of 5 tried that pile up no residue. Over the last 20 of 200 more cycles the mean growth is 0.31 with that haste, and 0.099 without."}}, "rev-vdW-DF2, if every adsorbate crowds every other": {"50 to 175 °C": "no growth of Rh", "200 to 650 °C": "unlimited growth"}, "rev-vdW-DF2, if a metal atom can join or leave the film with one halogen, as at a kink": {"50 to 125 °C": "no growth of Rh", "150 to 225 °C": "self-limited growth", "250 to 650 °C": "unlimited growth"}}, "one_simulated_cycle": {"about": "Cycle 3 of rev-vdW-DF2's simulation at 200 °C, on each nm². Only the largest amounts are given.", "doses": [{"dose": "[RhCl(CO)2]2", "gases_given_off_less_taken_up": {"CO(g)": 10, "CO2(g)": 4.1, "[RhCl(CO)2]2(g)": -3.4, "RhCl(CO)2(g)": -0.54, "Cl2(g)": 0.12}, "left_after_its_purge": {"Cl*": 10}}, {"dose": "H2O", "gases_given_off_less_taken_up": {"HCl(g)": 7.0, "H2O(g)": -4.1, "H2(g)": 0.57}, "left_after_its_purge": {"O*": 4.1, "Cl*": 3.3}}]}, "simulated_window_up_to_400_°C": {"rev-vdW-DF2": "150 to 225 °C", "r²SCAN+rVV10": "150 to 300 °C", "optB88-vdW": "175 to 225 °C", "RPBE": "none", "agreement": "The functionals disagree on whether there is one.", "rev-vdW-DF2, if every adsorbate crowds every other": "none", "rev-vdW-DF2, if a metal atom can join or leave the film with one halogen, as at a kink": "150 to 225 °C", "what the precursor's own deposition leaves of each window if its carbon can also become graphite with no barrier": {"rev-vdW-DF2": "150 to 225 °C", "r²SCAN+rVV10": "150 to 300 °C", "optB88-vdW": "175 to 225 °C"}}}